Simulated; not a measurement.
{"formula": "FeIr5Al6", "space_group": "Cmmm", "property": "relaxed structure and formation energy", "method": {"name": "r²SCAN", "program": "our DFT code", "known_error": "On alloys and other crystals with few anions or none in our tests, it missed measured formation enthalpies by 0.05 eV per atom and volumes by 1.5% on average. Its competing phases and elements may have used any of our builds. Put on one zero, their energies agreed within 0.13 meV per atom in nine of ten, but about one magnetic run in fifty ended in another state."}, "notes": ["A learned potential took the relaxation's first steps, and DFT finished it. No distortion of lower symmetry was looked for, except any that an order of spins or orbitals brings, so the crystal may be unstable against one.", "The values with spin–orbit coupling rest on a further run, with no atom moved. All the others leave it out. In our tests on six compounds, our DFT code and VASP differed by 0.01 eV per atom on average in the coupling's effect on the formation energy.", "The hull is built from a list of measured and predicted phases of these elements, in the same method. Most of those were relaxed by a learned potential and then loosely by DFT, which in a few left the potential's cell as it was.", "In our tests the cohesive energies of 22 transition metals missed by 0.4 eV per atom on average, and a compound carries its elements' errors in proportion.", "The states at the Fermi level are averaged over about 0.1 eV.", "A label such as Ir1 counts that element's sites, in the structure's order.", "The formation energy is relative to ferromagnetic bcc Fe, fcc Ir and fcc Al.", "Our list of phases has no other structure of this formula, so none was compared.", "r²SCAN puts the magnetic metals Cr, Fe and Co too low in energy beside many of their compounds, so one that has been made can seem unstable, most of all where that element is among its competing phases. In our tests, the formation energies of CoSb, Co₂P, Zr₂Co, HfCo₂, FeGe, FeSi and Cr₃Si lay about 0.1 to 0.2 eV per atom above measured ones, but those of Pt's alloys with Cr or Fe (CrPt₃, FePt, FePt₃ and Fe₃Pt) lay about as far below."], "structure": {"cell": {"a": 4.198, "b": 12.598, "c": 5.936}, "sites": [["Fe", "2a", 0, 0, 0], ["Ir", "2d", 0, 0, 0.5], ["Ir", "4i", 0, 0.3335, 0], ["Ir", "4j", 0, 0.3322, 0.5], ["Al", "4l", 0, 0.5, 0.2411], ["Al", "8n", 0, 0.1626, 0.2447]], "relaxed_in": "r²SCAN", "before_relaxation": {"source": "a calculated one from the Alexandria database", "space_group": "Cmmm", "cell": {"a": 4.233, "b": 12.72, "c": 5.976}, "sites": [["Fe", "2a", 0, 0, 0], ["Ir", "2d", 0, 0, 0.5], ["Ir", "4i", 0, 0.3333, 0], ["Ir", "4j", 0, 0.3322, 0.5], ["Al", "4l", 0, 0.5, 0.241], ["Al", "8n", 0, 0.1624, 0.2447]]}}, "values": {"formation_energy_eV_per_atom": -0.933, "energy_above_hull_meV_per_atom": 0, "cohesive_energy_eV_per_atom": 6.09, "band_gap_eV": 0.0, "states_at_fermi_level_per_eV_per_atom": 0.11, "unenhanced_sommerfeld_coefficient_mJ_per_K2_per_mol_of_atoms": 0.27, "density_g_per_cm3": 12.47, "volume_Å3_per_atom": 13.08, "magnetic_order": "none", "formation_energy_with_spin_orbit_eV_per_atom": -0.911, "band_gap_with_spin_orbit_eV": 0.0, "states_at_fermi_level_with_spin_orbit_per_eV_per_atom": 0.11, "dimensions_of_bonding": 3, "is_polar": false, "nearest_neighbours_Å": {"Fe–Al": 2.51, "Ir–Al": 2.54}, "neighbours": {"Fe": "8 Al (4 at 2.51 and 4 at 2.54 Å) and 6 Ir at 2.97 Å", "Ir1": "8 Al (4 at 2.55 and 4 at 2.60 Å), 2 Fe at 2.97 Å and 4 Ir at 2.98 Å", "Ir2": "8 Al (2 at 2.54, 4 at 2.55 and 2 at 2.60 Å), 2 Fe at 2.97 Å and 4 Ir at 2.97 Å", "Ir3": "8 Al (4 at 2.59, 2 at 2.61 and 2 at 2.62 Å) and 6 Ir (2 at 2.95, 2 at 2.97 and 2 at 2.98 Å)", "Al1": "6 Ir (2 at 2.54, 2 at 2.60 and 2 at 2.61 Å), 2 Fe at 2.54 Å and 5 Al (1 at 2.86 and 4 at 2.93 Å)", "Al2": "1 Fe at 2.51 Å, 7 Ir at 2.55 to 2.62 Å and 6 Al at 2.90 to 3.04 Å"}, "lowest_mixture_of_other_formulas": [{"formula": "FeIr3Al4", "space_group": "I4/mmm", "share_of_atoms": 0.667, "formation_energy_eV_per_atom": -0.863, "structure_is_by_analogy": true}, {"formula": "IrAl", "space_group": "Pm-3m", "share_of_atoms": 0.333, "formation_energy_eV_per_atom": -1.037, "structure_is_from": "the Materials Project"}], "energy_above_that_mixture_meV_per_atom": -12}, "notes_on_the_results": {"notes": ["The relaxed crystal is itself among the listed phases, one from Alexandria.", "No lower state came from starting with parallel or opposed spins."]}, "run_times": {"relaxation_and_ground_state": ["The learned potential PET-OMat, first guess at the structure, which DFT may not use (12 atoms): 7 s on 4 vCPUs (Intel Xeon).", "Our DFT code, r²SCAN single point (12 atoms, 72 k-points, spin-polarised): 16 s on 4 vCPUs (AMD EPYC).", "Our DFT code, r²SCAN relaxation, 6 runs: from 7 s (12 atoms, 270 k-points, 5 steps) to 60 s (24 atoms, 96 k-points, spin-polarised, 8 steps) on 16 vCPUs (AMD EPYC), summing to 2.7 min.", "Our DFT code, r²SCAN single point, 10 runs (spin-polarised, light settings): from 9 s (12 atoms, 320 k-points) to 35 s (24 atoms, 192 k-points) on 16 vCPUs (AMD EPYC), summing to 3.8 min.", "Our DFT code, r²SCAN single point, 4 runs (12 atoms): from 8 s (320 k-points, light settings) to 16 s (384 k-points, light settings) on 4 vCPUs (AMD EPYC), summing to 52 s.", "Our DFT code, r²SCAN single point, 4 runs (12 atoms, spin-polarised, light settings): from 18 s (300 k-points) to 25 s (324 k-points) on 16 vCPUs (AMD EPYC), summing to 82 s.", "Our DFT code, r²SCAN single point with band energies (12 atoms, 320 k-points, bands at 244 k-points): 10 s on 16 vCPUs (AMD EPYC).", "Our DFT code, r²SCAN single point with density of states (12 atoms, 144 k-points, 1,152-point k-mesh for the density of states): 10 s on 16 vCPUs (AMD EPYC).", "Our DFT code, r²SCAN+SOC single point with density of states (12 atoms, 144 k-points, 1,152-point k-mesh for the density of states): 34 s on 16 vCPUs (AMD EPYC).", "Together these used 2.4 vCPU-hours."]}}